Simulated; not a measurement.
{"property": "capture of carriers at a defect's level", "host": "β-Ga₂O₃", "formula": "Ga2O3", "space_group": "C2/m", "defect": "a vacancy of Ga", "symbol": "v_Ga", "level": "(-1/-2)", "lies_on": "site 1 of Ga's 2 kinds (4 O at a mean 1.84 Å in the crystal)", "method": "Every value is calculated by DFT, and not measured, in our plane-wave PAW DFT code. Each is under its method's name: the screened hybrid HSE06; DD-r²SCAN, which is r²SCAN with a share of 1/ε∞ = 0.265 of unscreened exact exchange; the middle-range hybrid HISS; or plain r²SCAN, whose gap is too narrow. The cell has 170 sites, on r²SCAN's lattice, with one mean-value k-point and smooth cutoffs centred on 510 eV (HSE06 and HISS) and 540 eV (DD-r²SCAN and r²SCAN). Each charge's start came from a search of many sites, shapes and spins in r²SCAN and HSE06, on an earlier build. HSE06 relaxed those starts. To find two states that a downhill path joins, one charge's structure is then given the other charge and relaxed. Each method relaxed both states at those spins, and followed each along the line through the minima, with closed shells kept unpolarised. Lower electronic states were searched for at both minima's structures, and not at the other points. The points take a looser SCF tolerance than the default, which moved a test's energy by under 0.2 meV. Where the carrier leaves its orbital on the defect, the difference of the two curves is extended as a straight line. Levels have Kumagai and Oba's correction (Phys. Rev. B 89, 195205), and count from that method's own band edges. The ions beyond the cell are added, as a second vibration that a point charge displaces, to the relaxation energies, Huang–Rhys factors, light, barriers and cross-sections. Cross-sections follow Alkauskas, Yan and Van de Walle (Phys. Rev. B 90, 075202), on each method's anharmonic curves. All take HSE06's electron–phonon coupling with the bands within 26 meV of the edge, uncorrected for the cell's charge, and a point charge's Sommerfeld factor at HSE06's harmonic mean mass. That analysis is by our own code. There is no spin–orbit coupling, dispersion term, vibrational entropy or narrowing of the gap by vibrations.", "lab_check": {"result": "This kind missed most of the marks that were set before it was compared with measurements. Only its levels passed. The figures are HSE06's, mostly for Si, Ge and GaN, and no gate oxide or silicon nitride was checked.", "levels": "Passed in HSE06 and DD-r²SCAN, and missed in the other two. 55 of 57 were found, and missed by 0.13 eV on average (10% of the gap), and by up to 0.67. DD-r²SCAN's missed by 0.13, HISS's by 0.18 and r²SCAN's by 0.28. Differences within a host missed by 0.14 eV, which is 90% of their mean size, though those over 0.2 eV had the right sign in 93% of pairs. The only three in oxides (Ga₂O₃ and ZnO) were all about 0.4 eV too shallow (34 to 71% of their depth). HSE06's gaps of GaN and AlN are 8% too narrow, and the other hybrids' 5 to 16% too wide. Oxides' gaps may be further off.", "relaxation_energies": "Missed. 20 were too large by 0.17 eV on average (53% of the measured mean), as an offset and not a factor, and the other hybrids' were larger still. In GaN about 0.07 eV of that comes from how the measured ones are defined. Changes within a host were good to 28%, and those over 0.1 eV had the right sign in 96% of pairs. Ten phonon energies were 37% too low, largely as they leave out the ions beyond the cell.", "light": "Missed. All 16 energies were too low, by 0.45 eV on average (17%; DD-r²SCAN's missed by 12% and HISS's by 11%) and by up to 1.3 in ZnO, though changes over 0.2 eV within a host all had the right sign. Ten widths in GaN were within 11% on average, but their order was unreliable.", "cross_sections": "Missed badly. 30 of 44 got a value. The 16 that release under three times their relaxation energy were off by a median factor of 10, and by up to 10⁵. The other 14 were off by a median factor of about 6,000, and by up to 10¹⁰ or more, nearly all too low, as were all 7 at attractive centres.", "barriers": "Missed. The cross-sections' own had a value for only 11, which missed by 0.02 eV on average, or as much as their size. Of the 16 classical barriers on the curves, 8 were under 0.1 eV, and the rest were 0.12 to 2.3 eV. So a high barrier or a small cross-section here doesn't show that the real capture is slow."}, "known_error": "A random sample, of 69 levels of 25 defects, was repeated in HSE06 in a cell about twice as large, at one k-point. In gaps over 2 eV the levels moved by 0.3% of the gap on average, the relaxation energies by 1.5% of their mean and the barriers by 5% of theirs. In narrower gaps those were 1.3%, 7% and 27%, the last mostly in a few cases. Cross-sections typically moved under twofold, but at worst by over 10⁵ (in Ge). By the later, fuller set of those repeats, about one in nine distances between the minima, and one in seven Huang–Rhys factors, moved by 10% or more. Searching 26 crossings in all coordinates changed their barriers by about 20% of their mean, and lowered 5 by over 0.1 eV. In a small cell, VASP's HSE06 repeated 172 sums of the two relaxation energies to 0.3% of their mean in the wider gaps, and to 0.5% in the narrower. In one more it ended in another electronic state, and was 55% higher. A barrier that rests on an extended curve is rough. Searching 61 defects again, with three times the random moves, found a lower state at 7 of their 183 stable charges (4%).", "definitions": "Q is the mass-weighted distance along the straight line from the higher charge's minimum (x = 0) to the lower's (x = 1). A charge's relaxation energy is its energy at the other's structure above its own minimum. Its phonon energy is from the cell's curvature along Q about that minimum, and its Huang–Rhys factor counts the phonons in its relaxation. A barrier on the curves is the least classical energy at which the two states meet, with the carrier at its band's edge. Tunnelling or a crossing off the line can make a real activation energy far lower, and a repulsive centre's field adds to it. Marcus's is (released − λ)²/4λ, for the mean relaxation energy λ, where the two are within twofold. A capture is inverted if it releases more than the final charge's relaxation energy. Light's energies are vertical ones, between the level and that band's edge. They're given where they lie in the gap and both charges keep the carrier on the defect, and don't show that it glows. A width is at half height, for a Gaussian. It takes one vibration along the line for all those in the cell, and so is narrower than they would give wherever soft and stiff ones both take part. A cross-section is for direct capture by many phonons alone, into one final structure, and is the coefficient over √(3kT/m), with the density-of-states mass. It leaves out capture through excited or hydrogen-like states, other vibrations, Auger capture and light, so a real one can be far larger. The carrier is taken to be in its band, though many oxides trap holes by themselves. A host's atom between the sites, with an empty site beside it, has sometimes just swung aside by about 1 Å, with its bonds whole. A small v is a vacancy.", "notes_with_values_in_HSE06_unless_they_name_another_method": ["In this host HSE06 traps a hole with no defect, about 0.24 eV from its band's edge. So a defect binds one only by as much as its level is deeper than that.", "Some of these results are doubtful; see the notes after them."], "band_gap_eV": {"HSE06": 4.21, "DD-r²SCAN": 5.54, "HISS": 5.39, "r²SCAN": 3.02}, "level_above_valence_band_eV": {"HSE06": 1.55, "DD-r²SCAN": 2.32, "HISS": 2.14, "r²SCAN": 0.79}, "distance_between_the_minima_u½Å": {"HSE06": 2.46, "DD-r²SCAN": 2.56, "HISS": 2.64, "r²SCAN": 2.05}, "longest_move_of_an_atom_Å": {"HSE06": 0.14, "DD-r²SCAN": 0.15, "HISS": 0.15, "r²SCAN": 0.12}, "part_of_each_relaxation_energy_from_ions_beyond_the_cell_eV": 0.3, "states": [{"charge": -1, "net_spin_μB": 2, "structure_in_HSE06": "One Ga lies between the sites, with 6 O at 1.87 to 2.17 Å. One Ga lies between the sites, with 6 O at 1.92 to 2.05 Å. A 4-fold site of Ga is empty, 1.61 Å from the Ga and 4.55 Å from the Ga. A 4-fold site of Ga is empty, 2.01 Å from the Ga and 1.89 Å from the Ga. A 4-fold site of Ga is empty, 4.67 Å from the Ga and 1.72 Å from the Ga. Those two atoms are 3.18 Å apart.", "relaxation_is_a_rough_one_from_an_extended_curve_in": "r²SCAN", "relaxation_energy_eV": {"HSE06": 1.09, "DD-r²SCAN": 1.35, "HISS": 1.43, "r²SCAN": 0.61}, "phonon_energy_meV": {"HSE06": 35, "DD-r²SCAN": 36, "HISS": 36, "r²SCAN": 30}, "Huang_Rhys_factor": {"HSE06": 26.0, "DD-r²SCAN": 33.0, "HISS": 35.0, "r²SCAN": 14.0}}, {"charge": -2, "net_spin_μB": 1, "structure_in_HSE06": "One Ga lies between the sites, with 6 O at 1.87 to 2.21 Å. One Ga lies between the sites, with 6 O at 1.92 to 2.05 Å. A 4-fold site of Ga is empty, 1.57 Å from the Ga and 4.54 Å from the Ga. A 4-fold site of Ga is empty, 2.06 Å from the Ga and 1.88 Å from the Ga. A 4-fold site of Ga is empty, 4.70 Å from the Ga and 1.73 Å from the Ga. Those two atoms are 3.21 Å apart.", "relaxation_energy_eV": {"HSE06": 1.35, "DD-r²SCAN": 1.47, "HISS": 1.53, "r²SCAN": 0.94}, "phonon_energy_meV": {"HSE06": 40, "DD-r²SCAN": 41, "HISS": 40, "r²SCAN": 40}, "Huang_Rhys_factor": {"HSE06": 30.0, "DD-r²SCAN": 33.0, "HISS": 34.0, "r²SCAN": 20.0}}], "electron_capture": {"reaction": "v_Ga(-1) + e⁻ → v_Ga(-2)", "centre": "repulsive", "energy_released_eV": {"HSE06": 2.65, "DD-r²SCAN": 3.22, "HISS": 3.25, "r²SCAN": 2.23}, "barrier_rests_on_an_extended_curve_in": "HSE06, DD-r²SCAN, HISS and r²SCAN", "barrier_on_the_curves_eV": {"HSE06": 0.3, "DD-r²SCAN": 0.53, "HISS": 0.48, "r²SCAN": 0.52}, "Marcus's_barrier_eV": {"HSE06": 0.42, "DD-r²SCAN": 0.59, "HISS": 0.53, "r²SCAN": 0.69}, "emitted_light_eV": {"HSE06": 1.3, "DD-r²SCAN": 1.76, "HISS": 1.72, "r²SCAN": 1.29}, "its_width_at_0_K_eV": {"HSE06": 0.59, "DD-r²SCAN": 0.61, "HISS": 0.62, "r²SCAN": 0.48}, "absorbed_light_that_frees_the_carrier_eV": {"HSE06": 3.74, "DD-r²SCAN": 4.57, "HISS": 4.68}, "direct_multiphonon_cross_section_at_300_K_cm²": {"HSE06": 2.2e-20, "DD-r²SCAN": 1.6e-22, "HISS": 3.6e-22, "r²SCAN": 7.7e-22}, "its_range_among_the_hybrids_in_decades": 2.1, "in_HSE06": {"coupling_eV_per_u½Å": 0.046, "coupling_taken_at": "v_Ga(-1)", "Sommerfeld_factor_at_300_K": 0.029, "coefficient_at_300_K_cm³_per_s": 5e-13, "cross_section_cm²": {"150 K": 1.1e-21, "450 K": 1.8e-19}, "its_activation_energy_near_300_K_eV": 0.13}}, "hole_capture": {"reaction": "v_Ga(-2) + h⁺ → v_Ga(-1)", "centre": "attractive", "energy_released_eV": {"HSE06": 1.55, "DD-r²SCAN": 2.32, "HISS": 2.14, "r²SCAN": 0.79}, "barrier_rests_on_an_extended_curve_in": "HSE06, DD-r²SCAN, HISS and r²SCAN", "barrier_on_the_curves_eV": {"HSE06": 0.04, "DD-r²SCAN": 0.22, "HISS": 0.11, "r²SCAN": 0.02}, "Marcus's_barrier_eV": {"HSE06": 0.02, "DD-r²SCAN": 0.15, "HISS": 0.07, "r²SCAN": 0.0}, "emitted_light_eV": {"HSE06": 0.47, "DD-r²SCAN": 0.97, "HISS": 0.71}, "its_width_at_0_K_eV": {"DD-r²SCAN": 0.56}, "absorbed_light_that_frees_the_carrier_eV": {"HSE06": 2.9, "DD-r²SCAN": 3.78, "HISS": 3.67, "r²SCAN": 1.73}, "doubts_on_the_cross_section": "With the coupling at v_Ga(-2) instead, HSE06 gives 5.3e-15 cm², though that coupling may be another orbital's. A value over 1.1e-14 cm² passes what s-wave scattering allows at 300 K, so it only shows that the capture is very fast.", "direct_multiphonon_cross_section_at_300_K_cm²": {"HSE06": 7.8e-14, "DD-r²SCAN": 1.3e-15, "HISS": 1.7e-14, "r²SCAN": 1.3e-13}, "its_range_among_the_hybrids_in_decades": 1.8, "in_HSE06": {"coupling_eV_per_u½Å": 0.012, "coupling_taken_at": "v_Ga(-1)", "Sommerfeld_factor_at_300_K": 56.0, "coefficient_at_300_K_cm³_per_s": 4.7e-07, "cross_section_cm²": {"150 K": 1.3e-13, "450 K": 6.1e-14}, "its_activation_energy_near_300_K_eV": -0.02}}, "agreement_between_methods": {"the_level_lies": {"in the gap's lower half": "HSE06, DD-r²SCAN, HISS and r²SCAN"}, "the_lower_barrier_on_the_curves_is": {"the hole's": "HSE06, DD-r²SCAN, HISS and r²SCAN"}, "the_electron's_capture_is": {"inverted": "HSE06, DD-r²SCAN, HISS and r²SCAN"}, "the_hole's_capture_is": {"inverted": "HSE06, DD-r²SCAN, HISS and r²SCAN"}, "range_of_λ_among_the_hybrids_as_percent_of_its_mean": 19}, "atoms_in_HSE06": {"orbital_that_takes_the_carrier": "By Löwdin's projections at x = 0.5 and one k-point, which can make like atoms differ, it has 72% on O12 (mostly p), 5% on O14 (mostly p) and 5% on O13 (mostly p), and 3% on the half of the atoms that is furthest from the defect.", "bonds_and_near_distances_that_change_most_Å_from_-1_to_-2": ["O12–Ga5 2.075 → 1.931", "O12–Ga4 2.061 → 1.924", "O12–Ga3 2.008 → 1.880", "Ga3–O15 1.924 → 2.004", "O17–Ga5 1.913 → 1.988", "Ga4–O16 1.911 → 1.979", "O7–O6 2.963 → 3.015", "O12–O6 3.132 → 3.171", "O12–O7 3.139 → 3.175"], "shortest_distances_between_a_vacancy's_neighbours_Å": ["O–O 2.73 → 2.74 (3.04 in the perfect crystal)", "O–O 2.89 → 2.89 (2.95 in the perfect crystal)", "O–O 2.89 → 2.91 (2.95 in the perfect crystal)", "O–O 2.90 → 2.90 (2.95 in the perfect crystal)", "O–O 2.89 → 2.92 (2.95 in the perfect crystal)", "O–O 2.90 → 2.91 (3.04 in the perfect crystal)"], "columns": "atom | place at x = 0, in Å from the defect's middle | move to x = 1, in Å | moments at x = 0 and 1, in μB | Bader charges likewise", "nearest_atoms": ["Ga1 | 0.56 0.01 -1.46 | 0.00 0.00 0.01 | 0.00 0.00 | 2.05 2.05", "Ga2 | -0.22 -0.01 1.62 | -0.03 0.00 0.04 | 0.00 0.00 | 2.02 2.01", "O1 | 0.22 1.36 0.00 | 0.00 0.01 0.00 | 0.00 0.00 | -1.35 -1.35", "O2 | 0.22 -1.37 0.00 | 0.00 0.00 0.00 | 0.00 0.00 | -1.35 -1.35", "O3 | -1.94 0.00 0.88 | 0.00 0.01 -0.01 | 0.01 0.00 | -1.33 -1.33", "O4 | 0.94 -1.44 -2.65 | -0.01 0.00 0.01 | 0.01 0.01 | -1.33 -1.34", "O5 | 0.93 1.46 -2.66 | 0.00 0.00 0.01 | 0.01 0.01 | -1.33 -1.34", "O6 | -0.43 1.47 2.85 | 0.02 0.03 -0.01 | 0.01 0.00 | -1.34 -1.34", "O7 | -0.43 -1.49 2.85 | 0.02 -0.02 -0.01 | 0.01 0.00 | -1.34 -1.34", "O8 | 1.62 -0.01 2.14 | -0.01 0.00 0.00 | 0.00 0.00 | -1.33 -1.33", "O9 | -0.63 0.02 -4.88 | -0.01 0.00 0.00 | 0.88 0.88 | -0.73 -0.73", "O10 | -1.44 0.00 -1.65 | 0.00 0.00 -0.01 | 0.00 0.00 | -1.36 -1.36", "O11 | 2.59 0.01 -1.18 | -0.01 -0.01 0.01 | 0.00 0.00 | -1.36 -1.36", "O12 | -2.94 0.00 4.01 | 0.00 0.00 0.02 | 0.81 0.00 | -0.78 -1.31", "Ga3 | -4.75 0.00 3.15 | 0.14 0.00 0.03 | 0.01 0.00 | 2.05 2.04", "Ga4 | -3.00 1.57 5.34 | -0.02 -0.11 -0.06 | 0.01 0.00 | 2.04 2.04", "Ga5 | -2.99 -1.59 5.34 | -0.02 0.12 -0.07 | 0.01 0.00 | 2.04 2.04", "O13 | -4.87 -1.51 4.60 | -0.05 -0.08 0.00 | 0.04 0.00 | -1.33 -1.36", "O14 | -3.31 -0.01 6.45 | -0.05 0.00 0.08 | 0.04 0.00 | -1.32 -1.35", "O15 | -6.66 0.01 2.89 | 0.06 0.00 0.01 | 0.00 0.00 | -1.34 -1.34", "O16 | -3.35 3.07 6.48 | 0.02 -0.04 -0.03 | 0.00 0.00 | -1.34 -1.34", "O17 | -3.32 -3.10 6.47 | 0.01 0.05 -0.03 | 0.00 0.00 | -1.34 -1.34"]}, "curves_in_HSE06": {"columns": "x | Q in u½Å | the cell's energy in eV above its own minimum, of v_Ga(-1) | of v_Ga(-2). Brackets mark a point that the curve leaves out, as one charge's electrons are changing their state there or before it, and a dash one that wasn't obtained.", "points": ["-1.73 | -4.25 | 2.594 | –", "-1.26 | -3.10 | 1.395 | –", "-0.82 | -2.01 | 0.596 | –", "-0.40 | -0.97 | 0.140 | (1.760)", "0.00 | 0.00 | 0.000 | 1.055", "0.25 | 0.62 | 0.056 | 0.607", "0.50 | 1.23 | 0.222 | 0.276", "0.75 | 1.85 | 0.485 | 0.071", "1.00 | 2.46 | (0.789) | 0.000", "1.35 | 3.34 | (1.139) | 0.150", "1.70 | 4.19 | – | 0.614", "2.05 | 5.05 | – | 1.415", "2.40 | 5.91 | – | 2.619"]}, "repeats": {"HSE06_in_80_sites_at_one_k_point": {"level_above_valence_band_eV": 1.69, "distance_u½Å": 2.31, "relaxation_energies_eV": [1.1, 1.34], "barriers_eV": {"hole": 0.13}, "sum_of_that_cell's_own_two_relaxation_energies_at_those_structures_eV": {"HSE06 in our DFT code": 1.677, "HSE06 in VASP 6.6.1, at 600 eV": 1.668, "the RPA on HSE06's orbitals, in our DFT code, for which one k-point is rough, above all in a narrow gap": 1.654}}, "HSE06_in_340_sites_at_one_k_point": {"level_above_valence_band_eV": 1.54, "distance_u½Å": 2.5, "relaxation_energies_eV": [1.03, 1.34], "barriers_eV": {"hole": "0.0 to 0.1, by where the extension begins"}, "cross_sections_at_300_K_cm²": {"electron": 1.9e-20}}}, "host_crystal": {"primitive_cell_Å": ["0.0000 3.0398 0.0000", "-1.3888 0.0000 5.6410", "6.1283 -1.5199 0.0022"], "supercell_matrix": [[-2, -2, -1], [-4, 1, 0], [1, -1, -2]], "nearest_image_Å": 12.6, "means_over_directions_in_r²SCAN": {"optical_permittivity": 3.78, "static_permittivity": 11.0, "mean_longitudinal_optical_phonon_meV": 80}, "masses_of_one_band_and_valley_in_HSE06": {"electron": {"density_of_states": 0.27, "harmonic_mean": 0.27}, "hole": {"density_of_states": 3.7, "harmonic_mean": 3.6}}}, "notes_on_the_results": {"notes_with_values_in_HSE06_unless_they_name_another_method": ["This v_Ga(-1) lies 0.56 eV above the lowest that was found at that charge, and so is metastable. The level between the two charges' lowest states is at 2.11 eV from the valence band's edge.", "v_Ga(-2) is never the lowest charge (a negative U), by at least 0.02 eV: -1 and -3 are equal at 2.10 eV from the valence band's edge.", "In HSE06 the carrier changes its orbital on the defect between the minima. The curves keep to one orbital, so barriers beyond that change are less sure."]}, "run_times": ["HSE06 relaxation and search for lower electronic states in our DFT code, 4 runs (169 atoms): 28 to 42 s each on one H200.", "HSE06 in our DFT code: both charges' relaxations, the points of both curves, and the searches for lower electronic states, 3 runs (79 to 339 atoms): 105 to 796 s each on one H200.", "HSE06 relaxation of the perfect supercell, and band edges in the primitive cell, in our DFT code, 3 runs (80 to 340 atoms): 13 to 27 s each on one H200.", "HSE06 electron–phonon couplings with the band edges in our DFT code, 2 runs (169 to 339 atoms): 211 to 1,068 s each on one H200.", "DD-r²SCAN in our DFT code: both charges' relaxations, the points of both curves, and the searches for lower electronic states (169 atoms): 326 s on one H200.", "DD-r²SCAN relaxation of the perfect supercell, and band edges in the primitive cell, in our DFT code (170 atoms): 17 s on one H200.", "HISS in our DFT code: both charges' relaxations, the points of both curves, and the searches for lower electronic states (169 atoms): 313 s on one H200.", "HISS relaxation of the perfect supercell, and band edges in the primitive cell, in our DFT code (170 atoms): 51 s on one H200.", "r²SCAN in our DFT code: both charges' relaxations, the points of both curves, and the searches for lower electronic states (169 atoms): 663 s on 32 vCPUs (AMD EPYC).", "r²SCAN relaxation of the perfect supercell, and band edges in the primitive cell, in our DFT code (170 atoms): 20 s on 32 vCPUs (AMD EPYC).", "two points in the RPA on HSE06's orbitals in our DFT code, in the small cell, 2 runs (79 atoms): 180 to 187 s each on one H200."]}